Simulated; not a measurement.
{"formula": "C20H25NO4", "space_group": "P1", "property": "relaxed structure and formation energy", "method": {"name": "r²SCAN+rVV10", "program": "dft", "known_error": "On molecular and organic crystals with hydrogen in our tests, none with a Hubbard U, it put 14 formation energies 0.1 eV per atom below their measured enthalpies, and made volumes 5% too small, on average. Its competing phases and elements may have used any of our builds. Put on one zero, their energies agreed within 0.13 meV per atom in nine of ten, but about one magnetic run in fifty ended in another state."}, "notes": ["The hull is built from a list of measured and predicted phases of these elements, in the same method. Most of those were relaxed by a learned potential and then loosely by DFT, which in a few left the potential's cell as it was.", "The formation energy leaves out zero-point energy, which matters with so much hydrogen.", "The cohesive energy is relative to free atoms, and not to free molecules.", "An organic compound can lie far above the hull and still keep, since its bonds change only over high barriers.", "The groups are judged by their atoms' distances, and leave out bonds to metals.", "A label such as C1 counts that element's sites, in the structure's order.", "The formation energy is relative to graphite, H₂ molecules, O₂ molecules and N₂ molecules.", "Our list of phases has no other structure of this formula, so none was compared.", "In a crystal of molecules, the gap in r²SCAN+rVV10 was typically 35 to 45% narrower than by G₀W₀ in our tests."], "structure": {"cell": {"a": 6.197, "b": 6.277, "c": 11.754, "alpha": 100.54, "beta": 97.39, "gamma": 92.37}, "sites": [["C", "1a", 0, 0, 0], ["C", "1a", 0.0142, 0.1243, 0.8036], ["C", "1a", 0.0283, 0.3862, 0.6881], ["C", "1a", 0.0513, 0.1873, 0.9376], ["C", "1a", 0.087, 0.5668, 0.6334], ["C", "1a", 0.1478, 0.2942, 0.7678], ["C", "1a", 0.1677, 0.8291, 0.9929], ["C", "1a", 0.2062, 0.9225, 0.5357], ["C", "1a", 0.2515, 0.3469, 0.3423], ["C", "1a", 0.3048, 0.6502, 0.6496], ["C", "1a", 0.3533, 0.3372, 0.8495], ["C", "1a", 0.3629, 0.8271, 0.6022], ["C", "1a", 0.4116, 0.3514, 0.0574], ["C", "1a", 0.4247, 0.3956, 0.2686], ["C", "1a", 0.4908, 0.6375, 0.2938], ["C", "1a", 0.6174, 0.2565, 0.2851], ["C", "1a", 0.7715, 0.8963, 0.9506], ["C", "1a", 0.8073, 0.2741, 0.6693], ["C", "1a", 0.9305, 0.6637, 0.5658], ["C", "1a", 0.9907, 0.8391, 0.517], ["H", "1a", -0.0009, 0.0721, 0.0918], ["H", "1a", 0.0688, 0.9615, 0.775], ["H", "1a", 0.1159, 0.6962, 0.0338], ["H", "1a", 0.114, 0.4476, 0.3306], ["H", "1a", 0.1824, 0.7601, 0.9019], ["H", "1a", 0.1919, 0.1763, 0.3176], ["H", "1a", 0.254, 0.0613, 0.4998], ["H", "1a", 0.3291, 0.8941, 0.0368], ["H", "1a", 0.3211, 0.381, 0.4343], ["H", "1a", 0.3512, 0.728, 0.2685], ["H", "1a", 0.4152, 0.5072, 0.87], ["H", "1a", 0.4299, 0.5724, 0.6969], ["H", "1a", 0.4835, 0.2402, 0.8172], ["H", "1a", 0.5307, 0.892, 0.6172], ["H", "1a", 0.54, 0.6904, 0.3876], ["H", "1a", 0.5626, 0.0845, 0.2617], ["H", "1a", 0.6244, 0.6744, 0.2473], ["H", "1a", 0.6889, 0.291, 0.377], ["H", "1a", 0.6506, 0.0181, 0.9509], ["H", "1a", 0.7412, 0.29, 0.2318], ["H", "1a", 0.7241, 0.779, 0.0025], ["H", "1a", 0.7661, 0.8091, 0.8604], ["H", "1a", 0.7623, 0.6004, 0.5523], ["H", "1a", 0.8676, 0.9123, 0.465], ["H", "1a", 0.9469, 0.3197, 0.9642], ["O", "1a", 0.3088, 0.3306, 0.1486], ["O", "1a", 0.596, 0.4326, 0.0619], ["O", "1a", 0.646, 0.2936, 0.6034], ["O", "1a", 0.8003, 0.1323, 0.7451], ["N", "1a", 0.2842, 0.2694, 0.9541]], "relaxed_in": "r²SCAN+rVV10", "before_relaxation": {"source": "a measured one from the Crystallography Open Database", "space_group": "P1", "cell": {"a": 6.325, "b": 6.363, "c": 11.963, "alpha": 99.62, "beta": 97.89, "gamma": 93.1}, "sites": [["C", "1a", 0, 0, 0], ["C", "1a", 0.0066, 0.1257, 0.803], ["C", "1a", 0.0218, 0.3876, 0.6885], ["C", "1a", 0.0469, 0.185, 0.9362], ["C", "1a", 0.0817, 0.567, 0.6332], ["C", "1a", 0.14, 0.2947, 0.7669], ["C", "1a", 0.1589, 0.8287, 0.9881], ["C", "1a", 0.2023, 0.9208, 0.5374], ["C", "1a", 0.2423, 0.3445, 0.337], ["C", "1a", 0.2974, 0.6468, 0.6491], ["C", "1a", 0.3433, 0.3357, 0.8477], ["C", "1a", 0.3549, 0.826, 0.6017], ["C", "1a", 0.4011, 0.3521, 0.0545], ["C", "1a", 0.4135, 0.3946, 0.263], ["C", "1a", 0.4797, 0.6351, 0.289], ["C", "1a", 0.603, 0.2626, 0.2824], ["C", "1a", 0.7707, 0.9023, 0.9551], ["C", "1a", 0.8031, 0.2775, 0.6702], ["C", "1a", 0.9299, 0.665, 0.5687], ["C", "1a", 0.9915, 0.8396, 0.5197], ["H", "1a", 0.0082, 0.0608, 0.0833], ["H", "1a", 0.0586, 0.9822, 0.7779], ["H", "1a", 0.1199, 0.7146, 0.029], ["H", "1a", 0.1242, 0.436, 0.3258], ["H", "1a", 0.1556, 0.7691, 0.9068], ["H", "1a", 0.1877, 0.1941, 0.3141], ["H", "1a", 0.2422, 0.0414, 0.5054], ["H", "1a", 0.3034, 0.8923, 0.0208], ["H", "1a", 0.3061, 0.3714, 0.4179], ["H", "1a", 0.3592, 0.7132, 0.262], ["H", "1a", 0.3957, 0.4887, 0.8621], ["H", "1a", 0.4039, 0.5801, 0.6917], ["H", "1a", 0.4557, 0.2481, 0.8188], ["H", "1a", 0.5001, 0.8822, 0.6142], ["H", "1a", 0.5211, 0.6811, 0.3719], ["H", "1a", 0.5572, 0.1107, 0.256], ["H", "1a", 0.6013, 0.6646, 0.2497], ["H", "1a", 0.6598, 0.2868, 0.3644], ["H", "1a", 0.674, 0.017, 0.9511], ["H", "1a", 0.7146, 0.305, 0.2395], ["H", "1a", 0.7257, 0.8104, 0.007], ["H", "1a", 0.7659, 0.817, 0.8784], ["H", "1a", 0.7834, 0.6134, 0.5577], ["H", "1a", 0.8869, 0.9027, 0.4738], ["H", "1a", 0.9583, 0.305, 0.9607], ["O", "1a", 0.3018, 0.3319, 0.1458], ["O", "1a", 0.5817, 0.4344, 0.059], ["O", "1a", 0.646, 0.2977, 0.6066], ["O", "1a", 0.795, 0.1358, 0.7465], ["N", "1a", 0.2776, 0.2693, 0.9535]]}}, "values": {"formation_energy_eV_per_atom": -0.227, "energy_above_hull_meV_per_atom": 150, "cohesive_energy_eV_per_atom": 4.8, "band_gap_eV": 3.08, "gap_is_direct": false, "least_direct_gap_eV": 3.15, "density_g_per_cm3": 1.28, "volume_Å3_per_atom": 8.89, "magnetic_order": "none", "covalent_groups_of_non_metals_per_formula_unit": {"C20H25NO4": 1}, "dimensions_of_bonding": 0, "is_polar": true, "nearest_neighbours_Å": {"C–H": 1.08, "C–O": 1.21, "C–C": 1.35, "C–N": 1.36}, "neighbours": {"C1": "1 H at 1.09 Å and 3 C (1 at 1.52, 1 at 1.53 and 1 at 1.54 Å)", "C2": "1 H at 1.10 Å, 1 O at 1.42 Å and 2 C at 1.48 and 1.54 Å", "C3, C5 and C6": "3 C at 1.35 to 1.48 Å", "C4": "1 H at 1.10 Å, 1 N at 1.49 Å and 2 C at 1.54 Å", "C7, C9, C15, C16 and C17": "3 H at 1.09 to 1.10 Å and 1 C at 1.52 to 1.53 Å", "C8, C10, C12, C19 and C20": "1 H at 1.08 to 1.09 Å and 2 C at 1.38 to 1.40 Å (C–C–C 120 to 121°)", "C11": "2 H at 1.09 and 1.10 Å (108° apart), 1 C at 1.48 Å and 1 N at 1.48 Å (C–C–N 101°)", "C13": "2 O at 1.22 and 1.34 Å and 1 N at 1.36 Å", "C14": "1 O at 1.48 Å and 3 C at 1.52 Å", "C18": "2 O at 1.21 and 1.37 Å and 1 C at 1.48 Å", "H1, H2, H3, H4, H5, H6, H7, H8, H9, H10, H11, H12, H13, H14, H15, H16, H17, H18, H19, H20, H21, H22, H23, H24 and H25": "1 C at 1.08 to 1.10 Å", "O1 and O4": "2 C at 1.34 to 1.48 Å (109 to 120° apart)", "O2 and O3": "1 C at 1.21 to 1.22 Å", "N": "3 C (1 at 1.36, 1 at 1.48 and 1 at 1.49 Å)"}, "lowest_mixture_of_other_formulas": [{"formula": "CH4", "space_group": "I-43m", "share_of_atoms": 0.35, "formation_energy_eV_per_atom": -0.258, "structure_is_from": "the Materials Project"}, {"formula": "C", "share_of_atoms": 0.33}, {"formula": "H2O", "space_group": "R-3", "share_of_atoms": 0.18, "formation_energy_eV_per_atom": -1.067, "structure_is_from": "the Materials Project"}, {"formula": "NH3·H2O", "space_group": "Pbca", "share_of_atoms": 0.14, "formation_energy_eV_per_atom": -0.675}], "energy_above_that_mixture_meV_per_atom": 150}, "measured": ["Measured at 100 K: a = 6.325 Å, b = 6.363 Å, c = 11.963 Å, α = 99.62°, β = 97.89° and γ = 93.10° (Journal of the American Chemical Society, 2007; COD 4109036). The relaxed volume is 5.1% smaller. In the measured cell, the relaxed fractional coordinates put every atom but H within 0.08 Å of its measured place, and every H within 0.22 Å. A measured place of H is often rough, above all where it was found with X-rays, which hardly see H and put it too near the atom that it is bonded to."], "notes_on_the_results": {"notes": ["DFT reaches this structure both by itself and after a learned potential has taken the relaxation's first steps. No distortion of lower symmetry was looked for, except any that an order of spins or orbitals brings, so the crystal may be unstable against one.", "Its volume ends 5% smaller than in the measured structure from which it began. The calculation leaves out thermal and zero-point expansion.", "The strongest bonds, judged by their lengths, form separate C₂₀H₂₅O₄N groups, and the shortest contact between those is H–H at 2.20 Å. Between atoms other than H it is C–O at 3.17 Å.", "No moments survive from a start with parallel spins.", "The band gap is indirect, from the zone-boundary point k = (0, 0, 0.5) to the zone-boundary point k = (0.5, 0, 0). The least direct gap lies at the zone-boundary point k = (0.5, 0, 0). Here k is in the reciprocal axes of the conventional cell."]}, "run_times": {"relaxation_and_ground_state": ["The learned potential PET-MAD, first guess at the structure, which DFT may not use (50 atoms): 65 s on 4 vCPUs (AMD EPYC).", "r²SCAN+rVV10 single point, 2 runs (50 atoms, 24 k-points, spin-polarised): 10 to 12 s each on 16 vCPUs (AMD EPYC).", "r²SCAN+rVV10 relaxation, 3 runs (50 atoms): from 44 s (18 k-points, 11 steps) to 66 s (24 k-points, 13 steps) on 16 vCPUs (Intel Xeon), summing to 2.8 min.", "r²SCAN+rVV10 single point with band energies, 2 runs (50 atoms, 24 k-points): 30 s (bands at 52 k-points) and 59 s (bands at 107 k-points) on 16 vCPUs (Intel Xeon).", "Together these used 79 vCPU-minutes."]}}